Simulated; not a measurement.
{"formula": "Li3PSe4", "space_group": "P-43m", "property": "effective masses", "method": {"name": "r²SCAN+rVV10 without spin–orbit coupling or phonons, as the bare bands' conductivity masses, averaged over each edge's carriers at 300 K", "program": "The DFT code and BoltzTraP2 26.3.1", "known_error": "In our tests against HSE06 with spin–orbit coupling, r²SCAN's mean masses were 8% off for the electrons of 12 semiconductors and 13% off for the holes of nine, which were mostly too light."}, "notes": ["The distance to the next band is the least at one k-point, among the states within 0.1 eV of the edge.", "The remaining notes are on the crystal's structure and ground state.", "The gap in r²SCAN+rVV10 is typically 20 to 30% too narrow, by our tests."], "structure": {"cell": {"a": 6.195}, "sites": [["Li", "3c", 0, 0.5, 0.5], ["P", "1b", 0.5, 0.5, 0.5], ["Se", "4e", 0.2936, 0.2936, 0.2936]], "relaxed_in": "r²SCAN+rVV10", "starting_structure": "a calculated one from the Open Quantum Materials Database"}, "values": {"electron_mass_mₑ": 0.71, "electron_density_of_states_mass_mₑ": 0.69, "effective_density_of_conduction_states_at_300_K_per_cm3": 1.4e+19, "conduction_bottom_at": "R", "distance_to_the_next_conduction_band_eV": 1.91, "hole_mass_mₑ": 1.8, "hole_density_of_states_mass_mₑ": 4.1, "effective_density_of_valence_states_at_300_K_per_cm3": 2.1e+20, "valence_top_at": "M", "distance_to_the_next_valence_band_eV": 0.02}, "ground_state": {"method": "r²SCAN+rVV10", "program": "dft", "energy_above_hull_meV_per_atom": 57, "magnetic_order": "none"}, "notes_on_the_results": {"notes": ["The remaining notes are on the crystal's structure and ground state.", "An estimate puts this formula's other structure higher. It rests on a stored DFT result in the DFT code's r²SCAN, shifted by a fit to the scale of the DFT code's r²SCAN+rVV10. Only the shift depends on a structure that a learned potential relaxed."]}, "run_times": {"this_property": ["r²SCAN+rVV10 single point with band energies, 2 runs (8 atoms, 54 k-points): 8 s (bands at 30 k-points) and 12 s (bands at 19 k-points) on 4 vCPUs.", "r²SCAN+rVV10 single point with band energies, 4 runs (8 atoms, 54 k-points): from 7 s (bands at 145 k-points) to 18 s (bands at 320 k-points) on 16 vCPUs (Intel Xeon), summing to 53 s.", "BoltzTraP2, band interpolation and Boltzmann transport (8 atoms, 4 bands, 254 irreducible k-points): 6 s on 4 vCPUs (AMD EPYC).", "Together these used 16 vCPU-minutes."]}}